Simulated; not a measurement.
{"title": "SiH₄(g) → SiH₃* + H*, at the two atoms of one dimer (bare Si and bare Si) on Si(001)-2×1, strained by +3.0% in its plane", "sort": "dissociative adsorption", "process": "epitaxy on Si from the vapour, or its doping, pretreatment or contamination", "equation": "SiH₄(g) → SiH₃* + H*", "surface": "Si(001)-2×1, strained by +3.0% in its plane: rows of dimers, eight to a cell. It is clean. The site is the two atoms of one dimer (Si and Si), which are bare. In the equation, * marks a group on the surface.", "molecules": ["silane"], "series": [{"series": "dissociative adsorption, as the strain changes (reaction: SiH₄(g) → SiH₃* + H*; crystal: Si; face: (001)-2×1; cover of the other sites: none; at the two atoms of one dimer (bare Si and bare Si))", "what_changes": "the strain", "here": "strained by +3.0% in its plane"}, {"series": "dissociative adsorption, as the reaction changes (crystal: Si; face: (001)-2×1; cover of the other sites: none; strain: strained by +3.0% in its plane; at the two atoms of one dimer (bare Si and bare Si))", "what_changes": "the reaction", "here": "SiH₄(g) → SiH₃* + H*"}], "method": {"slab": "The slab has 7 atomic layers, and was built, before its strain, at the bulk's r²SCAN+rVV10 lattice constants. Its lowest two layers are held, as is the underside's ending of H. The top's reconstruction and cover were chosen, and weren't tested against others. For this record DFT relaxed all but the 64 held atoms of the slab's 144 (Si₁₁₂H₃₂), in a periodic cell of 15.84 by 15.84 Å at 90° (2.51 nm²) that is 25 Å high.", "dft": "Plane-wave PAW DFT in our DFT code, with a cutoff of 510 eV (around which the plane waves fade out), the single k-point (0.25, 0.25), Gaussian smearing of 0.02 eV and a dipole correction. Each gas is one molecule in a box, at the same cutoff. Structures were converged on r²SCAN+rVV10's own forces, to 0.03 eV/Å unless a doubt says otherwise, by our optimiser, in which a learned potential only chooses the next point. Each energy is then a single point with a search for lower electronic states, magnetic ones included. The values in HSE06-D3(BJ), rev-vdW-DF2 and RPBE are such single points on r²SCAN+rVV10's structures, and not those methods' own minima or saddles. RPBE has no dispersion term, so can put a state that dispersion binds, as it does a large adsorbed molecule, far too high.", "search": "Paths were searched with the potential PET-MAD (PET-MAD-S 1.6, learned from r²SCAN without spin), with D3(BJ) added. From 2 choices of reacting atoms it relaxed 194 poses with the bonds half made, tried to climb from 8 of them to saddles, and drove the bonds from 20 other starts, and found 17 paths, repeats included. Some of those tries were on this slab with its other bare atoms of group IV capped by H, since the potential can let them catch the fragments. A saddle from there was only a first guess on the bare slab. 2 of the lowest paths were then tried in DFT. The record gives one that runs downhill from the gas if there is one, and otherwise the lowest, preferring those without side reactions. Each saddle has a negative curvature in DFT, and was followed down on both sides. A lower path, or another reaction altogether, may exist. Any barrier between the gas and the path's start wasn't searched for in DFT.", "zero_point_terms": "They are harmonic, from the vibrations of 11 atoms at and around the reacting bonds, with all the others held. Each is for r²SCAN+rVV10's own states, and needn't suit a method whose value is between others.", "warnings": "The optimiser's points go through the program's interface for dynamics, which can warn of a trajectory's energy whenever the search jumps to an unrelated structure. A real change of electronic state at a given structure shows against its single point, and is then listed as a doubt."}, "known_errors": ["This sort of step missed our check against measurements. Against 3 measured activation energies of hydrides' and HCl's sticking on Si(001) and Ge(001), with zero-point terms added and the lowest of our mechanisms for each, r²SCAN+rVV10 was off by 0.33 eV on average (98% of their mean size), and too low in each. On the same structures the error was 0.26 eV (77%) in HSE06-D3(BJ), 0.21 eV (62%) in rev-vdW-DF2, 0.19 eV (57%) in RPBE. An apparent activation energy of sticking is only a rough measure of the saddle's energy from the gas.", "In 94 random steps of this kind, a second search with two to four times the tries found a path more than 0.1 eV lower, or one with no barrier, in 6, where barriers averaged 1.0 eV. Six slower ones hadn't ended, and neither search can find a mechanism that wasn't among its routes.", "On our structures, mostly of non-metals, VASP's single points repeated 133 of r²SCAN+rVV10's barriers to 0.008 eV on average (1% of their mean size), and 159 reaction energies to 0.012 eV (1%). A finer k-mesh moved such values by under 0.01 eV on average (under 1%), and by 0.17 eV at most.", "Energies are electronic ones, extrapolated to no smearing, with no zero-point, thermal or entropy terms and no spin–orbit coupling. They hold for this slab and coverage, and the slab's size wasn't varied for this case."], "reacting_bonds": {"site_and_mechanism": "SiH₃ goes to a surface Si atom and H to the other", "bonds_to_form": ["Si145–Si12", "H146–Si11"], "bonds_to_break": ["Si145–H146"]}, "outcome": "One saddle was found on the path.", "values": [{"quantity": "barrier", "definition": "The energy of the saddle less that of the path's start.", "eV": {"r²SCAN+rVV10": 0.16, "HSE06-D3(BJ)": 0.17, "rev-vdW-DF2": 0.23, "RPBE": 0.21}, "agreement": "The slab's 3 methods with dispersion span 0.07 eV, or 44% of r²SCAN+rVV10's value.", "zero_point_term_to_add_eV": {"r²SCAN+rVV10": -0.02}}, {"quantity": "saddle's energy from the gas", "definition": "The energy of the saddle less that of the reactants apart. It's negative where the saddle lies below the gas's level.", "eV": {"r²SCAN+rVV10": -0.24, "HSE06-D3(BJ)": -0.29, "rev-vdW-DF2": -0.13, "RPBE": 0.2}, "agreement": "The slab's 3 methods with dispersion agree on the sign, and span 0.16 eV, or 67% of r²SCAN+rVV10's value. RPBE, without dispersion, has the opposite sign to r²SCAN+rVV10.", "zero_point_term_to_add_eV": {"r²SCAN+rVV10": 0.02}}, {"quantity": "reverse barrier", "definition": "The energy of the saddle less that of the path's end.", "eV": {"r²SCAN+rVV10": 2.1, "HSE06-D3(BJ)": 2.08, "rev-vdW-DF2": 1.98, "RPBE": 1.97}, "agreement": "The slab's 3 methods with dispersion span 0.12 eV, or 6% of r²SCAN+rVV10's value.", "zero_point_term_to_add_eV": {"r²SCAN+rVV10": -0.04}}, {"quantity": "adsorption energy", "definition": "The energy of the path's start less that of the reactants apart. It's negative where the gas binds, before it reacts. Only places near the reacting sites were searched.", "eV": {"r²SCAN+rVV10": -0.4, "HSE06-D3(BJ)": -0.47, "rev-vdW-DF2": -0.35, "RPBE": -0.01}, "agreement": "The slab's 3 methods with dispersion agree on the sign, and span 0.12 eV, or 30% of r²SCAN+rVV10's value.", "zero_point_term_to_add_eV": {"r²SCAN+rVV10": 0.04}}, {"quantity": "reaction energy", "definition": "The energy of the path's end less that of the reactants apart. It's negative where the step releases energy. The product is the minimum in which this path ends, and may not be the lowest.", "eV": {"r²SCAN+rVV10": -2.34, "HSE06-D3(BJ)": -2.38, "rev-vdW-DF2": -2.1, "RPBE": -1.77}, "agreement": "The slab's 3 methods with dispersion agree on the sign, and span 0.28 eV, or 12% of r²SCAN+rVV10's value. RPBE, without dispersion, has the same sign as r²SCAN+rVV10.", "zero_point_term_to_add_eV": {"r²SCAN+rVV10": 0.06}}], "rate_constants": {"about": "log₁₀ of rates in s⁻¹ over one saddle at one site, by harmonic transition-state theory. Each takes its method's energies, and r²SCAN+rVV10's quantum vibrations of the atoms that the zero-point terms cover, with those under 50 cm⁻¹ raised to that. The spread is that of the methods with dispersion. It isn't the whole error, since tunnelling, other paths, anharmonic motion and the other atoms' entropy are left out. None is given where a barrier is too low for the theory, or from a molecule that the method binds by under 3kT. They haven't been checked against measurements, and aren't rates of growth or etching.", "tables": [{"of": "From the gas over the saddle. It's for a free site and an ideal gas at 1 Torr, and holds while adsorbed molecules mostly desorb again. None is given where they would mostly fill the site.", "rates": [{"celsius": 400, "log10_per_second": {"r²SCAN+rVV10": 4.1, "HSE06-D3(BJ)": 4.5, "rev-vdW-DF2": 3.3, "RPBE": 0.8}, "spread_in_decades": 1.2}, {"celsius": 600, "log10_per_second": {"r²SCAN+rVV10": 3.9, "HSE06-D3(BJ)": 4.2, "rev-vdW-DF2": 3.2, "RPBE": 1.3}, "spread_in_decades": 1.0}, {"celsius": 800, "log10_per_second": {"r²SCAN+rVV10": 3.8, "HSE06-D3(BJ)": 4.0, "rev-vdW-DF2": 3.2, "RPBE": 1.7}, "spread_in_decades": 0.8}, {"celsius": 1000, "log10_per_second": {"r²SCAN+rVV10": 3.7, "HSE06-D3(BJ)": 3.9, "rev-vdW-DF2": 3.3, "RPBE": 2.0}, "spread_in_decades": 0.6}]}, {"of": "From the path's start over the saddle. The molecule can desorb instead, so this doesn't rank gases by how readily they react.", "rates": [{"celsius": 400, "log10_per_second": {"r²SCAN+rVV10": 10.9, "HSE06-D3(BJ)": 10.8, "rev-vdW-DF2": 10.4, "RPBE": null}, "spread_in_decades": 0.5}, {"celsius": 600, "log10_per_second": {"r²SCAN+rVV10": 11.1, "HSE06-D3(BJ)": 11.0, "rev-vdW-DF2": 10.8, "RPBE": null}, "spread_in_decades": 0.3}, {"celsius": 800, "log10_per_second": {"r²SCAN+rVV10": 11.3, "HSE06-D3(BJ)": 11.2, "rev-vdW-DF2": 11.0, "RPBE": null}, "spread_in_decades": 0.3}, {"celsius": 1000, "log10_per_second": {"r²SCAN+rVV10": 11.4, "HSE06-D3(BJ)": 11.3, "rev-vdW-DF2": null, "RPBE": null}}]}, {"of": "Backwards from the path's end over the saddle.", "rates": [{"celsius": 400, "log10_per_second": {"r²SCAN+rVV10": -2.9, "HSE06-D3(BJ)": -2.7, "rev-vdW-DF2": -1.9, "RPBE": -1.9}, "spread_in_decades": 1.0}, {"celsius": 600, "log10_per_second": {"r²SCAN+rVV10": 0.7, "HSE06-D3(BJ)": 0.8, "rev-vdW-DF2": 1.4, "RPBE": 1.4}, "spread_in_decades": 0.7}, {"celsius": 800, "log10_per_second": {"r²SCAN+rVV10": 2.9, "HSE06-D3(BJ)": 3.0, "rev-vdW-DF2": 3.5, "RPBE": 3.5}, "spread_in_decades": 0.6}, {"celsius": 1000, "log10_per_second": {"r²SCAN+rVV10": 4.5, "HSE06-D3(BJ)": 4.5, "rev-vdW-DF2": 5.0, "RPBE": 5.0}, "spread_in_decades": 0.5}]}]}, "notes": ["HSE06-D3(BJ)'s values are less sure, since the program warned of the saddle (dispersion reference change)."], "states": {"about": "All of these are r²SCAN+rVV10's, unless a key names another method. An atom's number is its place in the cell, and a bonded neighbour is any atom within about 1.3 times the sum of the covalent radii, which at a saddle can be a mere contact. Energies count from the surface before the step, with any arriving gas far away. An imaginary wavenumber is from DFT's curvature along a direction that the optimiser's model gave, so its size is a lower limit. Stiff vibrations are the harmonic ones above 1300 cm⁻¹, of the atoms around the reacting bonds alone. Bader's charges are left out where their basins were doubtful, and on a slab with covalent bonds between like atoms, where their signs can mislead. Löwdin's are on another scale, and are too positive by the electrons that their orbitals miss, as their mean shows. A slab's gap and edges are those of the whole thin slab at its k-points, surface states and underside included, so they aren't the material's own. Those points omit Γ, so they can overstate even the slab's gap, and serve only to compare states. Where a molecule has no bound empty level, its LUMO is a state of its box. The dipole is the whole cell's, and is positive where its positive end is on top.", "in_order": [{"state": "the surface before the step", "is": "a minimum", "bonded_neighbours_Å": {"Si11": "Si12 2.32, Si23 2.37, Si27 2.37", "Si12": "Si11 2.32, Si28 2.39, Si24 2.39"}, "loewdin_charges_e": {"Si11": 0.21, "Si12": -0.12, "mean of all atoms": 0.04}, "gap_eV": {"r²SCAN+rVV10": 0.28, "HSE06-D3(BJ)": 0.64}, "band_edges_from_the_vacuum_eV": {"r²SCAN+rVV10": {"highest_filled": -5.19, "lowest_empty": -4.91}, "HSE06-D3(BJ)": {"highest_filled": -5.35, "lowest_empty": -4.71}}, "dipole_e_Å": -0.34}, {"state": "the arriving gas", "is": "a molecule of SiH₄", "lengths_Å": {"Si145–H146": 1.48}, "stiff_vibrations_per_cm": [2237, 2242, 2243, 2244], "bonded_neighbours_Å": {"Si145": "H148 1.48, H147 1.48, H146 1.48, H149 1.48", "H146": "Si145 1.48"}, "loewdin_charges_e": {"Si145": 0.56, "H146": -0.08, "mean of all atoms": 0.05}, "homo_lumo_gap_eV": {"r²SCAN+rVV10": 8.81, "HSE06-D3(BJ)": 9.0}}, {"state": "the path's start", "is": "a minimum", "energy_eV": -0.4, "lengths_Å": {"Si145–Si12": 3.6, "H146–Si11": 1.78, "Si145–H146": 1.55}, "stiff_vibrations_per_cm": [1851, 2230, 2280, 2299], "bonded_neighbours_Å": {"Si11": "H146 1.78, Si23 2.39, Si27 2.39, Si12 2.40", "Si12": "Si11 2.40, Si28 2.41, Si24 2.41", "Si145": "H148 1.47, H149 1.47, H147 1.48, H146 1.55", "H146": "Si145 1.55, Si11 1.78"}, "loewdin_charges_e": {"Si11": 0.23, "Si12": -0.19, "Si145": 0.67, "H146": -0.09, "mean of all atoms": 0.04}, "gap_eV": {"r²SCAN+rVV10": 0.32, "HSE06-D3(BJ)": 0.67}, "dipole_e_Å": 0.08}, {"state": "the saddle", "is": "a saddle", "energy_eV": -0.24, "lengths_Å": {"Si145–Si12": 2.85, "H146–Si11": 1.61, "Si145–H146": 1.69}, "angles_deg": {"H146–Si145–Si12": 80, "Si145–H146–Si11": 118}, "imaginary_wavenumber_per_cm": 155, "stiff_vibrations_per_cm": [1692, 2135, 2223, 2262], "bonded_neighbours_Å": {"Si11": "H146 1.61, Si23 2.39, Si27 2.39, Si12 2.40, Si145 2.83", "Si12": "Si11 2.40, Si28 2.40, Si24 2.40, Si145 2.85", "Si145": "H149 1.48, H148 1.48, H147 1.50, H146 1.69, Si11 2.83, Si12 2.85", "H146": "Si11 1.61, Si145 1.69"}, "loewdin_charges_e": {"Si11": 0.21, "Si12": -0.17, "Si145": 0.64, "H146": -0.05, "mean of all atoms": 0.04}, "gap_eV": {"r²SCAN+rVV10": 0.33, "HSE06-D3(BJ)": 0.68}, "dipole_e_Å": -0.09}, {"state": "the path's end", "is": "a minimum", "energy_eV": -2.34, "lengths_Å": {"Si145–Si12": 2.34, "H146–Si11": 1.49, "Si145–H146": 3.91}, "stiff_vibrations_per_cm": [2157, 2189, 2210, 2219], "bonded_neighbours_Å": {"Si11": "H146 1.49, Si23 2.39, Si27 2.39, Si12 2.42", "Si12": "Si145 2.34, Si28 2.38, Si24 2.39, Si11 2.42", "Si145": "H149 1.48, H147 1.49, H148 1.49, Si12 2.34", "H146": "Si11 1.49"}, "loewdin_charges_e": {"Si11": 0.15, "Si12": 0.03, "Si145": 0.42, "H146": -0.04, "mean of all atoms": 0.04}, "gap_eV": {"r²SCAN+rVV10": 0.33, "HSE06-D3(BJ)": 0.68}, "dipole_e_Å": -0.24}]}, "structures": {"about": "Positions in Å of the reacting groups and the atoms that hold them, with the vacuum along +z. The slab is periodic in its plane, so two bonded atoms may be printed a cell apart. The minima and saddles are r²SCAN+rVV10's.", "the path's start": "Si11 8.88 7.92 14.47; Si12 11.21 7.92 15.08; Si23 8.06 5.85 13.60; Si24 11.75 6.06 13.64; Si27 8.06 9.98 13.60; Si28 11.75 9.77 13.64; Si145 8.54 7.86 17.50; H146 8.02 7.93 16.04; H147 7.25 7.82 18.24; H148 9.30 6.60 17.63; H149 9.31 9.08 17.75", "the saddle": "Si11 8.80 7.92 14.52; Si12 11.16 7.92 14.96; Si23 8.05 5.84 13.60; Si24 11.75 6.02 13.62; Si27 8.05 9.99 13.60; Si28 11.75 9.82 13.62; Si145 9.49 7.88 17.27; H146 8.31 7.92 16.06; H147 8.26 7.86 18.11; H148 10.17 6.59 17.52; H149 10.16 9.16 17.59", "the path's end": "Si11 8.64 7.92 14.77; Si12 11.06 7.92 14.80; Si23 8.06 5.91 13.62; Si24 11.75 5.99 13.58; Si27 8.06 9.93 13.62; Si28 11.75 9.85 13.58; Si145 12.01 7.92 16.94; H146 8.17 7.92 16.19; H147 11.58 6.73 17.71; H148 13.49 7.89 16.78; H149 11.63 9.16 17.67"}, "run_times": ["relaxations with the learned potential PET-MAD and D3(BJ) (144 atoms): 67 s on 8 vCPUs (AMD EPYC).", "r²SCAN+rVV10 relaxation in our DFT code, with the learned potential PET-MAD choosing the steps, 6 runs (144 to 149 atoms): 70 to 336 s each on 16 vCPUs (AMD EPYC, Intel Xeon).", "r²SCAN+rVV10 single point in our DFT code, with a search for lower electronic states, 9 runs (144 to 149 atoms): 229 to 320 s each on 16 vCPUs (AMD EPYC, Intel Xeon).", "search for the step's paths with the learned potential PET-MAD and D3(BJ), 2 runs (149 to 163 atoms): 963 to 2,227 s each on 16 vCPUs (Intel Xeon).", "r²SCAN+rVV10 relaxation of a molecule in our DFT code, with the learned potential PET-MAD choosing the steps (5 atoms): 19 s on 8 vCPUs (AMD EPYC).", "r²SCAN+rVV10 single point of a molecule in our DFT code, with a search for lower electronic states (5 atoms): 20 s on 8 vCPUs (AMD EPYC).", "r²SCAN+rVV10 search for saddles and their ends in our DFT code, with the learned potential PET-MAD choosing the steps (149 atoms): 986 s on 16 vCPUs (AMD EPYC).", "rev-vdW-DF2 single point of a molecule in our DFT code, with a search for lower electronic states (5 atoms): 10 s on 8 vCPUs (AMD EPYC).", "RPBE single point of a molecule in our DFT code, with a search for lower electronic states (5 atoms): 6 s on 8 vCPUs (AMD EPYC).", "HSE06-D3(BJ) single point of a molecule in our DFT code, with a search for lower electronic states (5 atoms): 15 s on 8 vCPUs (AMD EPYC).", "rev-vdW-DF2 single point in our DFT code, with a search for lower electronic states (144 atoms): 84 s on 16 vCPUs (AMD EPYC).", "RPBE single point in our DFT code, with a search for lower electronic states (144 atoms): 182 s on 16 vCPUs (Intel Xeon).", "HSE06-D3(BJ) single point in our DFT code, with a search for lower electronic states (144 atoms): 20 s on one H200.", "rev-vdW-DF2 single points on 3 structures in our DFT code, with a search for lower electronic states (149 atoms): 319 s on 16 vCPUs (AMD EPYC).", "RPBE single points on 3 structures in our DFT code, with a search for lower electronic states (149 atoms): 356 s on 16 vCPUs (Intel Xeon).", "HSE06-D3(BJ) single points on 3 structures in our DFT code, with a search for lower electronic states (149 atoms): 80 s on one H200.", "r²SCAN+rVV10 force constants by finite differences in our DFT code, 4 runs (144 to 149 atoms): 534 to 977 s each on 16 vCPUs (AMD EPYC).", "r²SCAN+rVV10 force constants by finite differences in our DFT code (5 atoms): 48 s on 8 vCPUs (AMD EPYC)."]}